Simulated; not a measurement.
{"formula": "Cs3CoCl7", "space_group": "P2_1/c", "property": "orbital make-up of the electronic states", "method": {"name": "r²SCAN+U+rVV10 (U = 2.3 eV on Co), with Löwdin's projections of the states", "program": "our DFT code", "known_error": "In our tests on eleven compounds of Cr to Ni, VASP's U, which acts on other orbitals than our DFT code's, gave the d states 1 to 9 points more of the valence edge, in one made the lowest empty state another band's, and moved the d states' centre up by up to 0.4 eV and the anion's p down by up to 0.6 in the five where those were compared, while another choice of orbitals often changes a share by 10 to 60% of itself."}, "notes": ["Our DFT code projects the states on free atoms' orbitals, made orthogonal by Löwdin's method, and our own script averages over energy, so counts and shares are approximate.", "A shell's centre is the mean energy of the middle 80% of its filled states, over all its element's atoms, and its marks are the means around their 10% and 90% points. Its count includes its share of the bonds, so a formally empty shell has one too.", "Energies are from the valence-band top, and states are counted down to −12 eV, or −17 for Cs 5p and Cl 3p. A shell may have gaps between its marks, so its centre is a mean and needn't be a level. Weight in a distant band can pull a mark far out, and the centre too.", "The U lowers the filled states of the shell that it acts on and raises the empty ones, so these figures depend on its size.", "The shares of the highest filled and the lowest empty state are means over any states that are degenerate with them. Those within 0.3 eV can differ, since a flatter band nearby can outweigh that state.", "The rest of the states lies in shells that aren't named, such as most elements' outer s, or in no orbital, as between the atoms. Most metals' empty p shells aren't projected on, so their neighbours' counts and shares take in part of that weight.", "The empty d shell of Cs isn't projected on, so the other atoms' shares take in part of that weight.", "These states are calculated without spin–orbit coupling, which would split Cs 5p.", "The remaining notes are on the crystal's structure and ground state.", "In our tests on five chlorides and bromides, the gap in r²SCAN with a U was up to 1.5 eV too narrow.", "r²SCAN+U+rVV10 can choose the wrong magnetic order, or give one to a crystal that really has none.", "With a U, an order of the d orbitals can distort a crystal far more than it really does."], "caution": "The crystal's structure or ground state is in some doubt; see the notes after the results.", "values": {"filled_shells": {"Cs 5p": {"electrons_per_atom": 6.0, "centre_eV": -6.19, "lower_mark_eV": -6.4, "upper_mark_eV": -5.7}, "Co 3d": {"electrons_per_atom": 7.2, "centre_eV": -3.79, "lower_mark_eV": -5.2, "upper_mark_eV": -1.3}, "Cl 3p": {"electrons_per_atom": 5.5, "centre_eV": -1.56, "lower_mark_eV": -3.8, "upper_mark_eV": -0.3}}, "shares_within_0.3_eV_of_the_valence_band_top_percent": {"Cl 3p": 96, "Co 3d": 1, "the rest": 3}, "shares_within_0.3_eV_of_the_conduction_band_bottom_percent": {"Cl 3p": 70, "Co 3d": 27, "the rest": 3}, "shares_of_the_highest_filled_state_percent": {"Cl 3p": 98, "the rest": 2}, "shares_of_the_lowest_empty_state_percent": {"Cl 3p": 67, "Co 3d": 29, "the rest": 4}, "other_spins_edge_below_the_valence_band_top_eV": 0.11, "other_spins_edge_above_the_conduction_band_bottom_eV": 1.12, "top_and_bottom_have_opposite_spins": false}, "structure": {"cell": {"a": 7.095, "b": 10.357, "c": 9.008, "beta": 90.13}, "sites": [["Cs", "2a", 0, 0, 0], ["Cs", "4e", 0.4984, 0.1866, 0.6699], ["Co", "2c", 0, 0, 0.5], ["Cl", "2b", 0.5, 0, 0], ["Cl", "4e", 0.0017, 0.6753, 0.8511], ["Cl", "4e", 0.225, 0.0906, 0.3556], ["Cl", "4e", 0.2247, 0.5921, 0.1436]], "relaxed_in": "r²SCAN+U+rVV10 (U = 2.3 eV on Co)", "starting_structure": "a calculated one from the Alexandria database"}, "ground_state": {"method": "r²SCAN+U+rVV10", "program": "our DFT code", "energy_above_hull_meV_per_atom": 85, "magnetic_order": "ferromagnetic"}, "notes_on_the_results": {"notes": ["The highest energy at which Cs 5p holds most of the states is −6.00 eV, and the next band begins 0.45 eV above that.", "The remaining notes are on the crystal's structure and ground state.", "The crystal's structure is within 0.1 Å of space group Pbam.", "The crystal's relaxation began in space group P4/mbm with 22 atoms in the primitive cell, and didn't keep that symmetry.", "The electrons with a U may settle in several states, and this is the lowest that a search found in this cell."]}, "run_times": {"this_property": ["Our DFT code, r²SCAN+U+rVV10 single point with density of states (22 atoms, 48 k-points, 288-point k-mesh for the density of states, spin-polarised): 4.0 min on 16 vCPUs (Intel Xeon)."]}}